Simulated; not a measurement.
{"formula": "Rb2Cu2ZrTe4", "space_group": "C222", "property": "relaxed structure and formation energy", "method": {"name": "r²SCAN+rVV10", "program": "dft"}, "notes": ["A learned potential took the relaxation's first steps, and DFT finished it. No distortion of lower symmetry was looked for, except any that an order of spins or orbitals brings, so the crystal may be unstable against one.", "The values with spin–orbit coupling rest on a further run, with no atom moved. All the others leave it out.", "The hull is built from a list of measured and predicted phases of these elements, in the same method. Most of those were relaxed by a learned potential and then loosely by DFT, which in a few left the potential's cell as it was.", "In our tests the cohesive energies of 22 transition metals missed by 0.4 eV per atom on average, and a compound carries its elements' errors in proportion.", "A label such as Cu1 counts that element's sites, in the structure's order.", "The formation energy is relative to bcc Rb, fcc Cu, ω-Zr (lower in r²SCAN+rVV10 than its usual form) and trigonal Te.", "Our list of phases has no other structure of this formula, so none was compared.", "r²SCAN+rVV10 puts Cu's and Ag's filled d levels too high, so such a compound's gap is typically 0.6 to 1.1 eV too narrow, and can close."], "structure": {"cell": {"a": 6.181, "b": 14.718, "c": 6.178}, "sites": [["Rb", "4k", 0.25, 0.25, 0.2468], ["Cu", "2a", 0, 0, 0], ["Cu", "2c", 0.5, 0, 0.5], ["Zr", "2b", 0, 0.5, 0], ["Te", "8l", 0.2399, 0.1024, 0.7398]], "relaxed_in": "r²SCAN+rVV10", "before_relaxation": {"source": "a calculated one, made by putting other elements into a structure from the Materials Project or the Crystallography Open Database and relaxing it with the learned potential PET-OMat", "space_group": "C222", "cell": {"a": 6.319, "b": 14.771, "c": 6.315}, "sites": [["Rb", "4k", 0.25, 0.25, 0.2455], ["Cu", "2a", 0, 0, 0], ["Cu", "2c", 0.5, 0, 0.5], ["Zr", "2b", 0, 0.5, 0], ["Te", "8l", 0.2432, 0.1014, 0.7426]]}}, "values": {"formation_energy_eV_per_atom": -0.875, "energy_above_hull_meV_per_atom": 0, "cohesive_energy_eV_per_atom": 3.75, "band_gap_eV": 1.41, "gap_is_direct": false, "least_direct_gap_eV": 1.62, "density_g_per_cm3": 5.32, "volume_Å3_per_atom": 31.22, "magnetic_order": "none", "formation_energy_with_spin_orbit_eV_per_atom": -0.869, "band_gap_with_spin_orbit_eV": 1.4, "least_direct_gap_with_spin_orbit_eV": 1.6, "dimensions_of_bonding": 3, "is_polar": false, "nearest_neighbours_Å": {"Cu–Te": 2.66, "Zr–Te": 2.73, "Rb–Te": 3.73}, "neighbours": {"Rb": "8 Te at 3.73 to 3.83 Å [RbTe₈ cube]", "Cu1": "4 Te at 2.66 Å and 2 Zr at 3.09 Å [CuTe₄ tetrahedron, angles 106 to 112°]", "Cu2": "4 Te at 2.66 Å and 2 Zr at 3.09 Å [CuTe₄ tetrahedron, angles 105 to 112°]", "Zr": "4 Te at 2.73 Å and 4 Cu at 3.09 Å [ZrTe₄ tetrahedron]", "Te": "2 Cu at 2.66 Å, 1 Zr at 2.73 Å and 4 Rb at 3.73 to 3.83 Å"}, "lowest_mixture_of_other_formulas": [{"formula": "RbCuZrTe3", "space_group": "P2_1/m", "share_of_atoms": 0.533, "formation_energy_eV_per_atom": -0.949, "structure_is_from": "Alexandria"}, {"formula": "RbCu2Te2", "space_group": "I4/mmm", "share_of_atoms": 0.222, "formation_energy_eV_per_atom": -0.502, "structure_is_from": "OQMD"}, {"formula": "Rb4ZrTe4", "space_group": "P4_2/nmc", "share_of_atoms": 0.2, "formation_energy_eV_per_atom": -1.233, "structure_is_from": "Alexandria"}, {"formula": "Cu", "share_of_atoms": 0.044}], "energy_above_that_mixture_meV_per_atom": -11}, "notes_on_the_results": {"notes": ["Through its 4 Te, each Cu shares edges with 2 Zr, and corners with 4 Cu (Cu–Te–Cu 111°). Through its 4 Te, Zr shares edges with 4 Cu. That count leaves out Rb.", "The relaxed crystal is itself among the listed phases, one from OQMD.", "No moments survive from a start with parallel spins.", "The band gap is indirect, from the zone-boundary point k = (0, 0, 0.5) to the zone-boundary point k = (0, 1, 0). The least direct gap lies at the zone-boundary point k = (0, 0, 0.5). Here k is in the reciprocal axes of the conventional cell."], "on_the_method": {"known_error": "On compounds with a large volume per atom in our tests, it missed measured formation enthalpies by 0.06 eV per atom and volumes by 1.7% on average. Its competing phases and elements may have used any of our builds. Put on one zero, their energies agreed within 0.13 meV per atom in nine of ten, but about one magnetic run in fifty ended in another state."}}, "run_times": {"relaxation_and_ground_state": ["The learned potential PET-MAD, first guess at the structure, which DFT may not use (9 atoms): 13 s on 4 vCPUs (AMD EPYC).", "r²SCAN+rVV10 single point, 3 runs (9 atoms): from 9 s (24 k-points) to 17 s (144 k-points) on 4 vCPUs, summing to 37 s.", "r²SCAN+rVV10 relaxation (9 atoms, 36 k-points, 5 steps): 5 s on 16 vCPUs (AMD EPYC).", "r²SCAN+rVV10 single point with band energies, 3 runs (9 atoms, 36 k-points): from 9 s (bands at 16 k-points) to 49 s (bands at 64 k-points) on 4 vCPUs, summing to 76 s.", "r²SCAN+rVV10+SOC single point with band energies (9 atoms, 24 k-points, bands at 10 k-points): 34 s on 4 vCPUs (Intel Xeon Platinum 8488C).", "Together these used 12 vCPU-minutes."]}}